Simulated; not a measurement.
{"material": "amorphous SiO₂/largely crystalline HfO₂ with an oxide layer of 50% Ga and 50% In, at 10.9×10¹⁴ cations/cm²", "family": "thinner and thicker dipole layers between amorphous silica and largely crystalline hafnia", "design": {"dopant": "In", "codopant": "Ga", "share": 50, "cations": 12}, "added_cations_1e14_per_cm2": {"Ga": 5.44, "In": 5.44}, "method": "Learned potentials made this structure. NEP89 quenched the two films, and PET-MAD relaxed them, and then, with every mass set to 25 u, melted the middle of the stack at 5000 K, held it at 3200 K for 4.5 ps, cooled it to 1400 K in 9 ps and then to 100 K, and relaxed it. r²SCAN at 500 eV (PAW, Γ point, dipole correction) then relaxed it for up to 12 steps, towards 0.12 eV/Å. Atoms tagged 0 stayed where the potentials put them, and those tagged 2 moved as one body. The undoped stacks' and crystalline oxides' values were calculated beforehand in the DFT code, with the same PAW files. A threshold shift is the vacuum step of a blank, which is the same stack with a layer of HfO₂, less this stack's. The blank's layer has as many cations as this one. What HSE06 adds to the blank is taken from a blank with eight. No cell was tested for whether bonds still join the silica to the hafnia.", "check_against_measurements": "At this dose the method failed its check. With La, Al and Y, mean shifts from the blank were 0.37 V off, where predicting no shift gives 0.29, though the three came out in the measured order. From the stack with no layer, which wasn't the check's zero, they were 0.20 V off. The measured values were interpolated or scaled from other doses, and the other elements and quantities are unchecked at this one. No measured shift was compared for Ga. No measured shift was compared for In.", "limits": "There is no silicon channel, gate metal or fixed charge, and the layer was put at the interface by hand. The potentials have no explicit long-range electrostatics. PET-MAD's energies favour large dipoles more than r²SCAN's do, so it probably exaggerates differences between layers. The slab's free faces can set its gap. The melt's height is fixed by an assumed volume for each oxide, which the added thickness mostly repeats.", "note": "This is one small glass. Its step scatters from glass to glass by 0.6 to 1.2 V, depending on the layer, so only the mean of many is a prediction. A state's shares are as the DFT code divides it among the atoms, and another division would give other shares.", "zero_of_the_shifts": "The blank only adds HfO₂ to HfO₂, which should shift nothing, yet its vacuum step lies 0.41 ± 0.05 V from that of the stack with no layer, for an unknown cause. So the zero of these shifts is unsure by about that much, and those from the blank were mostly more negative than the measured ones. This layer's mean shift is negative from the blank and positive from the stack with no layer, so the calculation doesn't show which way it moves a threshold.", "threshold_shift_of_all_cells_V": {"mean": -0.045, "standard_error": 0.074, "cells": 126, "mean_from_the_stack_with_no_layer": 0.359}, "r2SCAN": {"vacuum_step_hafnia_less_silica_eV": -2.156, "slab_gap_eV": 3.331, "highest_filled_state_shares": {"Si": 0.0, "O": 0.94, "Hf": 0.04, "In": 0.01, "Ga": 0.0}, "lowest_empty_state_shares": {"Si": 0.06, "O": 0.57, "Hf": 0.03, "In": 0.24, "Ga": 0.1}, "threshold_shift_V": 0.651, "largest_force_left_eV_per_angstrom": 0.114, "dopants": {"Ga": {"effective_coordination_number": 3.82, "oxygen_bond_angstrom": 1.845, "share_of_its_oxygens_on_Si": 0.76, "share_of_its_oxygens_on_Hf": 0.29}, "In": {"effective_coordination_number": 4.89, "oxygen_bond_angstrom": 2.139, "share_of_its_oxygens_on_Si": 0.53, "share_of_its_oxygens_on_Hf": 0.59}}, "Si_O_Si_bridges": 33, "oxygens_on_one_Si": 31, "O_O_bonds": 0}, "structure_from_the_learned_potentials": {"cell_angstrom": [10.5, 10.5, 30.0], "elements": "Si O Si O O O O O O Si O O Si O O O Si O O O Si O O O Si O O O O O Si O Si Si Si Si Si Si O O O O O Si Si O O O Si O O Si O Si Si O O Si O Si O O O O Si O O O O O Si O O Hf O O O O O O O O Hf Hf O Hf O O Hf O O O O O O O O O Hf Hf Hf Hf Hf Hf Hf O Hf O O O O O Hf Hf Hf Hf O O O Hf O O O Hf O O O Hf O O O O O Hf Hf O O O O Hf O Hf O O In In O In O Ga O O O O Ga In Ga Ga In In O O O O O O O O O Ga O O Ga O", "tags": "001010011000010001111111000001010000111000110110110101100110010001101110211221221112112121212112221212111221111211212211222211222212122112121221111111111111111111111111111111", "positions_angstrom": [[4.132, 8.754, 5.935], [2.688, 8.373, 5.234], [8.192, 3.958, 11.117], [7.721, 10.191, 6.297], [5.686, 2.346, 12.904], [3.812, 10.216, 6.543], [1.936, 1.716, 6.054], [4.191, 2.711, 10.286], [5.114, 10.316, 13.853], [5.612, 3.394, 6.647], [0.353, 2.418, 8.144], [10.269, 0.332, 6.65], [8.254, 7.881, 8.471], [9.334, 2.806, 10.387], [8.756, 3.938, 7.906], [3.432, 5.638, 8.354], [9.342, 2.672, 8.737], [1.74, 1.684, 10.497], [0.13, 6.497, 15.809], [6.319, 1.281, 10.084], [3.167, 9.087, 11.08], [6.7, 3.805, 10.567], [6.017, 5.446, 16.88], [1.428, 6.317, 9.956], [0.407, 1.832, 6.605], [3.043, 1.366, 8.323], [9.001, 9.326, 8.454], [4.945, 4.82, 6.224], [0.233, 7.231, 5.555], [1.256, 6.114, 13.337], [9.237, 6.753, 5.994], [3.675, 5.664, 12.136], [8.638, 3.799, 6.279], [2.546, 6.866, 8.979], [3.883, 5.871, 6.799], [1.753, 7.31, 6.081], [2.272, 5.016, 12.576], [7.619, 1.023, 16.179], [3.816, 0.081, 10.656], [9.83, 2.774, 5.778], [2.514, 5.866, 5.903], [5.71, 3.415, 8.252], [7.774, 2.396, 15.309], [1.166, 10.415, 12.942], [7.04, 8.724, 6.077], [7.258, 9.348, 11.972], [1.672, 9.405, 11.7], [8.46, 1.379, 8.259], [5.754, 2.754, 9.761], [8.369, 3.674, 12.682], [4.424, 7.41, 6.823], [9.684, 6.681, 17.235], [5.634, 8.903, 5.273], [7.701, 7.855, 11.625], [5.181, 5.619, 15.52], [9.16, 6.843, 7.616], [8.917, 5.226, 5.566], [3.183, 1.485, 9.923], [8.001, 7.619, 10.027], [3.354, 1.25, 6.755], [6.888, 8.104, 7.599], [0.087, 6.697, 18.633], [7.098, 3.296, 5.982], [4.581, 2.198, 6.243], [8.854, 0.055, 7.409], [9.16, 0.907, 16.785], [6.619, 6.75, 12.109], [1.863, 7.658, 7.7], [4.151, 8.52, 12.217], [3.264, 8.1, 9.802], [3.827, 0.525, 14.535], [8.114, 7.74, 5.331], [9.152, 1.545, 24.712], [6.935, 5.109, 18.626], [6.54, 1.317, 17.347], [6.343, 1.542, 24.762], [9.153, 5.047, 24.71], [8.01, 8.491, 21.147], [1.413, 3.293, 22.951], [3.908, 8.543, 24.713], [0.159, 1.122, 12.585], [8.072, 4.983, 21.036], [1.575, 4.942, 15.462], [10.447, 10.292, 24.339], [0.143, 5.089, 20.723], [4.129, 3.15, 20.614], [3.903, 1.55, 24.708], [5.6, 6.207, 19.672], [7.78, 1.544, 23.239], [5.165, 8.722, 20.435], [3.944, 6.792, 22.753], [2.687, 6.8, 19.183], [9.159, 8.545, 24.713], [10.456, 8.465, 20.705], [1.534, 1.424, 17.306], [3.9, 5.047, 24.714], [6.342, 5.043, 24.764], [3.938, 3.3, 22.753], [5.663, 9.002, 15.588], [5.197, 6.794, 24.339], [6.842, 1.71, 19.274], [2.532, 5.045, 23.237], [9.38, 3.345, 20.607], [9.323, 6.759, 20.624], [4.067, 6.914, 20.621], [6.663, 3.294, 22.95], [10.45, 6.794, 24.335], [5.716, 4.465, 14.406], [8.811, 5.285, 17.226], [7.971, 1.698, 21.066], [0.197, 3.253, 18.93], [9.189, 3.292, 22.756], [1.623, 5.016, 19.273], [1.396, 1.597, 19.31], [7.78, 5.044, 23.239], [3.918, 10.23, 20.68], [9.192, 10.292, 22.755], [1.093, 5.044, 24.76], [5.19, 1.267, 20.351], [9.293, 10.244, 20.64], [1.093, 1.543, 24.766], [6.349, 8.545, 24.765], [6.666, 10.293, 22.947], [5.192, 3.294, 24.337], [2.818, 10.27, 18.971], [5.737, 3.566, 19.482], [6.668, 6.795, 22.952], [5.2, 10.292, 24.337], [1.416, 10.294, 22.951], [3.943, 10.29, 22.756], [2.636, 3.867, 13.679], [9.193, 6.795, 22.753], [2.752, 3.234, 19.224], [2.535, 8.545, 23.239], [2.529, 1.544, 23.24], [2.743, 1.511, 21.094], [3.122, 5.011, 21.036], [1.419, 6.796, 22.945], [8.038, 6.822, 19.048], [10.443, 3.292, 24.339], [10.476, 1.544, 20.822], [7.785, 8.544, 23.24], [1.1, 8.542, 24.762], [2.724, 8.574, 21.144], [10.459, 6.169, 11.233], [10.373, 7.668, 14.149], [1.21, 9.019, 17.057], [9.694, 3.218, 17.01], [9.217, 7.485, 12.374], [10.004, 9.818, 17.241], [2.554, 0.532, 13.561], [4.046, 1.973, 15.167], [1.131, 4.264, 11.636], [0.483, 9.536, 14.113], [7.087, 3.167, 13.837], [1.401, 8.468, 19.198], [0.531, 2.503, 11.504], [2.43, 10.393, 17.086], [5.867, 0.354, 11.883], [6.785, 8.46, 19.199], [0.251, 3.549, 15.339], [5.403, 7.104, 14.695], [5.766, 8.578, 17.407], [8.839, 5.276, 10.573], [7.273, 10.135, 15.429], [3.607, 5.415, 15.584], [8.175, 3.256, 18.798], [1.583, 4.858, 17.352], [0.044, 10.345, 18.983], [4.349, 3.234, 13.91], [3.745, 9.982, 15.845], [9.09, 8.198, 16.94], [4.92, 6.934, 12.647], [7.792, 10.33, 19.261]]}, "structure_after_r2SCAN": {"cell_angstrom": [10.5, 10.5, 30.0], "elements": "Si O Si O O O O O O Si O O Si O O O Si O O O Si O O O Si O O O O O Si O Si Si Si Si Si Si O O O O O Si Si O O O Si O O Si O Si Si O O Si O Si O O O O Si O O O O O Si O O Hf O O O O O O O O Hf Hf O Hf O O Hf O O O O O O O O O Hf Hf Hf Hf Hf Hf Hf O Hf O O O O O Hf Hf Hf Hf O O O Hf O O O Hf O O O Hf O O O O O Hf Hf O O O O Hf O Hf O O In In O In O Ga O O O O Ga In Ga Ga In In O O O O O O O O O Ga O O Ga O", "tags": "001010011000010001111111000001010000111000110110110101100110010001101110211221221112112121212112221212111221111211212211222211222212122112121221111111111111111111111111111111", "positions_angstrom": [[4.132, 8.754, 5.935], [2.688, 8.373, 5.234], [8.193, 3.957, 11.067], [7.721, 10.191, 6.297], [5.726, 2.211, 12.726], [3.812, 10.216, 6.543], [1.936, 1.716, 6.054], [4.196, 2.654, 10.302], [5.021, 10.295, 13.632], [5.612, 3.394, 6.647], [0.353, 2.418, 8.144], [10.269, 0.332, 6.65], [8.254, 7.881, 8.471], [9.292, 2.771, 10.376], [8.756, 3.938, 7.906], [3.432, 5.638, 8.354], [9.342, 2.672, 8.737], [1.751, 1.604, 10.533], [-0.071, 5.985, 15.548], [6.287, 1.211, 9.921], [3.117, 9.025, 11.034], [6.701, 3.728, 10.556], [5.889, 5.207, 16.607], [1.448, 6.367, 10.008], [0.407, 1.832, 6.605], [3.043, 1.366, 8.323], [9.001, 9.326, 8.454], [4.945, 4.82, 6.224], [0.233, 7.231, 5.555], [1.249, 5.961, 13.143], [9.237, 6.753, 5.994], [3.648, 5.531, 11.84], [8.638, 3.799, 6.279], [2.546, 6.866, 8.979], [3.883, 5.871, 6.799], [1.753, 7.31, 6.081], [2.237, 4.907, 12.27], [7.532, 0.678, 15.768], [3.802, 0.02, 10.649], [9.83, 2.774, 5.778], [2.514, 5.866, 5.903], [5.71, 3.415, 8.252], [7.769, 2.132, 15.046], [1.02, 10.266, 12.79], [7.04, 8.724, 6.077], [7.163, 9.233, 11.947], [1.583, 9.298, 11.551], [8.46, 1.379, 8.259], [5.744, 2.711, 9.724], [8.374, 3.734, 12.644], [4.424, 7.41, 6.823], [9.389, 6.2, 16.948], [5.634, 8.903, 5.273], [7.653, 7.758, 11.594], [5.048, 5.44, 15.264], [9.16, 6.843, 7.616], [8.917, 5.226, 5.566], [3.179, 1.438, 9.923], [8.05, 7.596, 10.019], [3.354, 1.25, 6.755], [6.888, 8.104, 7.599], [-0.031, 6.22, 18.239], [7.098, 3.296, 5.982], [4.581, 2.198, 6.243], [8.854, 0.055, 7.409], [9.04, 0.53, 16.431], [6.547, 6.634, 11.944], [1.863, 7.658, 7.7], [4.012, 8.386, 12.21], [3.332, 8.087, 9.737], [3.707, 0.437, 14.315], [8.114, 7.74, 5.331], [8.982, 1.063, 24.231], [6.848, 4.618, 18.26], [6.364, 0.886, 16.87], [6.173, 1.061, 24.282], [8.983, 4.566, 24.229], [7.839, 7.98, 20.645], [1.243, 2.812, 22.47], [3.739, 8.062, 24.232], [-0.01, 0.953, 12.422], [7.893, 4.562, 20.472], [1.471, 4.634, 15.05], [10.278, 9.81, 23.858], [-0.014, 4.604, 20.296], [3.95, 2.664, 20.139], [3.734, 1.068, 24.227], [5.608, 5.87, 19.296], [7.611, 1.063, 22.758], [4.997, 8.285, 19.983], [3.774, 6.311, 22.273], [2.583, 6.324, 18.695], [8.989, 8.064, 24.232], [10.313, 7.997, 20.274], [1.242, 0.976, 16.854], [3.73, 4.566, 24.233], [6.172, 4.561, 24.283], [3.768, 2.819, 22.272], [5.539, 8.822, 15.188], [5.028, 6.312, 23.858], [6.663, 1.23, 18.81], [2.362, 4.564, 22.756], [9.206, 2.867, 20.13], [9.216, 6.3, 20.155], [3.942, 6.454, 20.149], [6.494, 2.813, 22.469], [10.28, 6.312, 23.854], [5.641, 4.313, 14.168], [8.663, 4.704, 16.862], [7.789, 1.192, 20.611], [0.018, 2.789, 18.48], [9.02, 2.811, 22.275], [1.478, 4.544, 18.824], [1.207, 1.128, 18.873], [7.61, 4.563, 22.758], [3.74, 9.768, 20.202], [9.022, 9.811, 22.274], [0.924, 4.563, 24.28], [4.998, 0.807, 19.866], [9.104, 9.77, 20.169], [0.923, 1.062, 24.286], [6.18, 8.064, 24.284], [6.497, 9.812, 22.466], [5.023, 2.813, 23.856], [2.613, 9.839, 18.507], [5.542, 3.136, 19.026], [6.498, 6.314, 22.472], [5.03, 9.811, 23.856], [1.247, 9.813, 22.47], [3.773, 9.809, 22.275], [2.621, 3.693, 13.312], [9.023, 6.314, 22.272], [2.57, 2.732, 18.771], [2.366, 8.064, 22.758], [2.359, 1.063, 22.759], [2.554, 1.026, 20.634], [2.99, 4.546, 20.542], [1.249, 6.314, 22.464], [8.058, 6.447, 18.383], [10.274, 2.811, 23.858], [10.293, 1.07, 20.362], [7.615, 8.063, 22.759], [0.93, 8.061, 24.281], [2.564, 8.085, 20.657], [10.41, 6.172, 11.218], [10.169, 7.528, 14.249], [1.043, 8.557, 16.593], [9.73, 2.738, 16.45], [9.105, 7.378, 12.406], [9.847, 9.414, 16.802], [2.394, 0.415, 13.405], [3.926, 1.888, 14.936], [1.041, 4.169, 11.399], [0.363, 9.362, 13.959], [7.06, 3.084, 13.672], [1.265, 7.987, 18.736], [0.476, 2.404, 11.478], [2.201, 9.977, 16.628], [5.87, 0.279, 11.708], [6.614, 7.958, 18.736], [0.246, 3.165, 14.772], [5.284, 6.905, 14.433], [5.614, 8.321, 16.987], [8.831, 5.255, 10.47], [7.262, 9.796, 14.987], [3.475, 5.236, 15.303], [7.986, 2.744, 18.427], [1.453, 4.312, 16.931], [-0.123, 9.836, 18.551], [4.315, 3.074, 13.619], [3.634, 9.797, 15.534], [8.987, 7.772, 16.363], [4.835, 6.786, 12.427], [7.621, 9.862, 18.789]]}, "run_times": ["melt and quench of 2 cells with the learned potential PET-MAD, 64 runs (174 atoms): 2,272 to 5,808 s each on 4 vCPUs (AMD EPYC, Intel Xeon).", "r²SCAN relaxation, 127 runs (174 atoms): 98 to 1,355 s each on 16 vCPUs (AMD EPYC, Intel Xeon).", "HSE06 single point, 4 runs (174 atoms): 565 to 763 s each on 16 vCPUs (AMD EPYC)."]}